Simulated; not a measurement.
{"formula": "BaCaVF6", "space_group": "P-31c", "property": "infrared spectrum", "method": {"name": "r²SCAN+U (U = 1 eV on V), from the harmonic vibrations at Γ and the Born charges, with those charges from Berry phases, and with the electronic permittivity in HSE06", "program": "dft", "known_error": "In our tests of r²SCAN on 200 measured infrared and Raman lines of 41 crystals, half of the frequencies were within 1.6% and nine in ten within 7%, soft ones worst, but no intensity was compared with a measurement; none of those tests was on a magnet."}, "notes": ["In our tests HSE06's electronic permittivity was 5% below the measured one in MnO, and 7 to 25% below PBEsol+U's in four oxides.", "By symmetry, the optical modes are 3A1g + 8Eg, seen in Raman spectra alone; 5A2u + 9Eu, seen in infrared spectra alone; and 4A1u + 5A2g, seen in neither.", "Only a few kinds of bond are examined in naming a mode's motion, so it may also stretch others.", "The lines are at their harmonic, transverse frequencies. Stability away from Γ wasn't calculated. Intensities are areas, averaged over directions and for a mole of the formula as it's written. A relative one has the largest as 100, and is null where symmetry forbids the line. Brackets give the direction of the field that is absorbed. Only the main shares of the kinetic energy are given.", "The remaining notes are on the crystal's structure and ground state.", "In our tests on five chlorides and bromides, the gap in r²SCAN with a U was up to 1.5 eV too narrow. We have tested no fluoride, whose gap may be several eV too narrow.", "r²SCAN+U can choose the wrong magnetic order, or give one to a crystal that really has none."], "caution": "The crystal's structure or ground state is in some doubt; see the notes after the results.", "structure": {"cell": {"a": 5.714, "c": 11.057}, "sites": [["Ba", "2b", 0, 0, 0], ["Ca", "2c", "1/3", "2/3", 0.25], ["V", "2d", "2/3", "1/3", 0.25], ["F", "12i", 0.0205, 0.3722, 0.6445]], "relaxed_in": "r²SCAN+U (U = 1 eV on V)", "starting_structure": "a calculated one from the Alexandria database"}, "values": {"infrared_active_lines": 14, "strongest_line_cm-1": 349, "its_intensity_km_per_mol": 835, "total_intensity_km_per_mol": 2099, "highest_polar_longitudinal_frequency_cm-1": 487, "lines": [{"frequency_cm-1": 51, "symmetry": "A2u (∥ c)", "relative_intensity": 7, "raman_active": false, "kinetic_energy": "F 67%, Ba 27%"}, {"frequency_cm-1": 79, "symmetry": "Eg", "relative_intensity": null, "raman_active": true, "kinetic_energy": "F 58%, V 25%, Ca 17%", "motion": "shifts VF₆ groups"}, {"frequency_cm-1": 79, "symmetry": "Eu (⊥ c)", "relative_intensity": 0, "raman_active": false, "kinetic_energy": "Ba 85%"}, {"frequency_cm-1": 83, "symmetry": "A2g", "relative_intensity": null, "raman_active": false, "kinetic_energy": "F 69%, V 22%", "motion": "shifts VF₆ groups"}, {"frequency_cm-1": 93, "symmetry": "Eu (⊥ c)", "relative_intensity": 5, "raman_active": false, "kinetic_energy": "F 80%, Ba 17%"}, {"frequency_cm-1": 113, "symmetry": "Eu (⊥ c)", "relative_intensity": 15, "raman_active": false, "kinetic_energy": "Ba 48%, F 42%"}, {"frequency_cm-1": 114, "symmetry": "Eg", "relative_intensity": null, "raman_active": true, "kinetic_energy": "F 96%"}, {"frequency_cm-1": 122, "symmetry": "A1u", "relative_intensity": null, "raman_active": false, "kinetic_energy": "Ba 95%"}, {"frequency_cm-1": 137, "symmetry": "A2g", "relative_intensity": null, "raman_active": false, "kinetic_energy": "Ca 51%, F 36%"}, {"frequency_cm-1": 153, "symmetry": "A2u (∥ c)", "relative_intensity": 0, "raman_active": false, "kinetic_energy": "Ca 47%, F 30%"}, {"frequency_cm-1": 160, "symmetry": "A1u", "relative_intensity": null, "raman_active": false, "kinetic_energy": "F 100%", "motion": "bends VF₆ groups"}, {"frequency_cm-1": 161, "symmetry": "Eu (⊥ c)", "relative_intensity": 2, "raman_active": false, "kinetic_energy": "F 78%", "motion": "bends VF₆ groups"}, {"frequency_cm-1": 172, "symmetry": "Eg", "relative_intensity": null, "raman_active": true, "kinetic_energy": "F 87%", "motion": "bends VF₆ groups"}, {"frequency_cm-1": 182, "symmetry": "A1g", "relative_intensity": null, "raman_active": true, "kinetic_energy": "F 100%", "motion": "bends VF₆ groups"}, {"frequency_cm-1": 196, "symmetry": "A2u (∥ c)", "relative_intensity": 6, "raman_active": false, "kinetic_energy": "F 51%, Ba 25%, V 21%"}, {"frequency_cm-1": 201, "symmetry": "A2g", "relative_intensity": null, "raman_active": false, "kinetic_energy": "F 67%, V 30%"}, {"frequency_cm-1": 238, "symmetry": "Eu (⊥ c)", "relative_intensity": 5, "raman_active": false, "kinetic_energy": "F 45%, Ca 27%, V 25%", "motion": "bends VF₆ groups"}, {"frequency_cm-1": 240, "symmetry": "Eg", "relative_intensity": null, "raman_active": true, "kinetic_energy": "F 47%, Ca 27%, V 26%", "motion": "bends VF₆ groups"}, {"frequency_cm-1": 284, "symmetry": "Eu (⊥ c)", "relative_intensity": 6, "raman_active": false, "kinetic_energy": "F 98%", "motion": "bends VF₆ groups"}, {"frequency_cm-1": 288, "symmetry": "Eg", "relative_intensity": null, "raman_active": true, "kinetic_energy": "F 98%", "motion": "bends VF₆ groups"}, {"frequency_cm-1": 323, "symmetry": "Eu (⊥ c)", "relative_intensity": 0, "raman_active": false, "kinetic_energy": "F 97%", "motion": "stretches V–F antisymmetrically"}, {"frequency_cm-1": 324, "symmetry": "A2u (∥ c)", "relative_intensity": 9, "raman_active": false, "kinetic_energy": "F 66%, Ca 32%"}, {"frequency_cm-1": 328, "symmetry": "Eg", "relative_intensity": null, "raman_active": true, "kinetic_energy": "F 94%", "motion": "stretches V–F antisymmetrically"}, {"frequency_cm-1": 331, "symmetry": "A2g", "relative_intensity": null, "raman_active": false, "kinetic_energy": "F 66%, Ca 25%"}, {"frequency_cm-1": 349, "symmetry": "Eu (⊥ c)", "relative_intensity": 100, "raman_active": false, "kinetic_energy": "F 58%, Ca 37%"}, {"frequency_cm-1": 354, "symmetry": "A1g", "relative_intensity": null, "raman_active": true, "kinetic_energy": "F 100%", "motion": "bends VF₆ groups"}, {"frequency_cm-1": 355, "symmetry": "Eg", "relative_intensity": null, "raman_active": true, "kinetic_energy": "F 63%, Ca 31%"}, {"frequency_cm-1": 358, "symmetry": "A1u", "relative_intensity": null, "raman_active": false, "kinetic_energy": "F 99%", "motion": "bends VF₆ groups"}, {"frequency_cm-1": 383, "symmetry": "Eu (⊥ c)", "relative_intensity": 42, "raman_active": false, "kinetic_energy": "F 55%, V 42%", "motion": "stretches V–F antisymmetrically"}, {"frequency_cm-1": 388, "symmetry": "A2u (∥ c)", "relative_intensity": 54, "raman_active": false, "kinetic_energy": "F 52%, V 43%", "motion": "stretches V–F antisymmetrically"}, {"frequency_cm-1": 390, "symmetry": "Eg", "relative_intensity": null, "raman_active": true, "kinetic_energy": "F 58%, V 39%", "motion": "stretches V–F antisymmetrically"}, {"frequency_cm-1": 422, "symmetry": "A1g", "relative_intensity": null, "raman_active": true, "kinetic_energy": "F 100%", "motion": "stretches V–F symmetrically"}, {"frequency_cm-1": 423, "symmetry": "A1u", "relative_intensity": null, "raman_active": false, "kinetic_energy": "F 97%", "motion": "stretches V–F symmetrically"}, {"frequency_cm-1": 481, "symmetry": "A2g", "relative_intensity": null, "raman_active": false, "kinetic_energy": "F 61%, V 26%", "motion": "stretches V–F antisymmetrically"}]}, "ground_state": {"method": "r²SCAN+U", "program": "dft", "energy_above_hull_meV_per_atom": 70, "magnetic_order": "ferromagnetic", "kind_of_order_is_decided_in_this_method": false}, "notes_on_the_results": {"notes": ["The Born charges, as means over directions and each element's atoms, are 2.62 for Ba, 2.32 for Ca, 1.92 for V and −1.14 for F. A line's dipole needn't follow from the mean Born charges, since their principal values run from −1.59 to −0.67 for F.", "The remaining notes are on the crystal's structure and ground state.", "The magnetic order is undecided, since the lowest states are too close to rank with confidence.", "The gap depends on the order: in r²SCAN+U and on the same k-points, another state, with opposed spins and no net moment, has a gap that is 0.10 eV wider."]}, "run_times": {"this_property": ["r²SCAN+U finite-difference Γ-point phonons with their ground state (18 atoms, 75 k-points, spin-polarised): 1.8 min on 16 vCPUs (AMD EPYC).", "r²SCAN+U single point with Berry-phase polarisation (18 atoms, 75 k-points, spin-polarised): 13 s on 4 vCPUs (Intel Xeon).", "r²SCAN+U single point with Berry-phase polarisation, 9 runs (18 atoms, 75 k-points, spin-polarised): 12 to 37 s each on 16 vCPUs, summing to 3.3 min.", "HSE06 single point (18 atoms, 18 k-points, spin-polarised): 17 s on 16 vCPUs (AMD EPYC).", "HSE06 DFPT permittivity and Born charges with their ground state (18 atoms, 18 k-points, further k-points of its own for the field's response, spin-polarised): 4.2 min on 32 vCPUs (Intel Xeon).", "Together these used 3.7 vCPU-hours."]}}